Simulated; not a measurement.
{"formula": "Na2CoCl2F2", "space_group": "C2/m", "property": "magnetic ground state among collinear orders", "method": {"name": "r²SCAN+U (U = 2.3 eV on Co)", "program": "dft", "known_error": "On oxides and halides with a U in our tests, it told rightly whether a magnet has a net moment or is an antiferromagnet in 158 of 184, missed measured ordered moments by 0.3 μB on average, and gave an order to 10 of 11 that really have none. Its competing phases and elements may have used any of our builds. Put on one zero, their energies agreed within 0.13 meV per atom in nine of ten, but about one magnetic run in fifty ended in another state."}, "notes": ["The moments are spins alone, and a site's is that within a sphere whose radius is about 0.4 of its atom's shortest bond.", "In our tests on five chlorides and bromides, the gap in r²SCAN with a U was up to 1.5 eV too narrow. We have tested no fluoride, whose gap may be several eV too narrow."], "caution": "Some of these results are doubtful; see the notes after them.", "values": {"magnetic_order": "ferromagnetic", "kind_of_order_is_decided_in_this_method": false, "net_moment_μB_per_formula_unit": 3.0, "magnetisation_T": 0.29, "site_moments_μB": {"Co": 2.56, "Cl": 0.06, "F": 0.04}, "list_of_orders": [{"order": "spins opposed in none of the Co–Co pairs at 3.65 Å, all at 6.20 Å and none at 6.40 Å", "energy_meV_per_magnetic_atom": -0.3}, {"order": "spins opposed in none of the Co–Co pairs at 3.65 Å, all at 6.20 Å and all at 6.40 Å", "energy_meV_per_magnetic_atom": -0.2}, {"order": "spins opposed in none of the Co–Co pairs at 3.65 Å, none at 6.20 Å and all at 6.40 Å", "energy_meV_per_magnetic_atom": -0.1}, {"order": "parallel spins", "energy_meV_per_magnetic_atom": 0}, {"order": "spins opposed in all of the Co–Co pairs at 3.65 Å, half at 6.20 Å and half at 6.40 Å", "energy_meV_per_magnetic_atom": 1.4}]}, "structure": {"cell": {"a": 11.842, "b": 3.647, "c": 6.403, "beta": 119.66}, "sites": [["Na", "4i", 0.2108, 0, 0.6756], ["Co", "2a", 0, 0, 0], ["Cl", "4i", 0.4232, 0, 0.1682], ["F", "4i", 0.1707, 0, 0.2938]], "relaxed_in": "r²SCAN+U (U = 2.3 eV on Co)", "starting_structure": "a calculated one from the Alexandria database"}, "ground_state": {"method": "r²SCAN+U", "program": "dft", "energy_above_hull_meV_per_atom": 21}, "notes_on_the_results": {"notes": ["By their coarse meshes of k-points, the list's energies can be several meV off.", "The magnetic order is undecided, since the lowest states are too close to rank with confidence. One of them has opposed spins and no net moment, and the values are for another.", "No state is clearly lower than this one, of those found from nine collinear starts. The list's distances and energies, per Co, are from rougher runs with fewer k-points, on the structure relaxed from parallel spins. With the full k-points, and relaxed only where that promised a gain, the best other state lies 0.3 meV per Co lower. That is so slight that parallel spins are shown by convention. In the rougher runs, an opposed order at +1.4 meV per Co has a gap in r²SCAN+U that is 0.12 eV wider than parallel spins'. The list leaves out further states, from 0.0 up.", "The electrons with a U may settle in several states, and this is the lowest that a search found in this cell."]}}